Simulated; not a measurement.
{"formula": "Ba4SbAsO", "space_group": "I4mm", "property": "lattice thermal conductivity", "of": {"temperature_K": 600}, "method": {"name": "the phonons' Boltzmann equation with three-phonon, four-phonon and isotope scattering, and wave-like tunnelling between branches, on forces from r²SCAN+rVV10", "program": "The DFT code, phono3py 4.13 and FourPhonon 1.3, with our own scripts for the force constants", "known_error": "In our tests near 300 K, some in PBEsol, crystals that were too anharmonic for this method or had imaginary modes came out at 0.3 to 4 times the measured value."}, "notes": ["Sb and As are ordered here on sites with like surroundings, over which a real sample may mix them at random. The conductivity is the ordered model's. Scattering by disorder is left out, so the disordered alloy's may be several times lower, above all where it mixes unlike masses.", "An element's sites are numbered in the order in which the structure lists them.", "Wavevectors q are in the reciprocal axes of the conventional cell.", "The values leave out spin–orbit coupling.", "The remaining notes are on the crystal's structure and ground state.", "Without spin–orbit coupling, a narrow gap in r²SCAN+rVV10 of a compound of Sb, Te, Hg or Tl can be too wide as well as too narrow.", "With spin–orbit coupling a gap in r²SCAN+rVV10 is usually too narrow, so it needn't be nearer the real one than the gap without."], "caution": "Some of these results are doubtful; see the notes after them.", "structure": {"cell": {"a": 5.152, "c": 18.189}, "sites": [["Ba", "2a", 0, 0, 0], ["Ba", "2a", 0, 0, 0.3555], ["Ba", "4b", 0, 0.5, 0.163], ["Sb", "2a", 0, 0, 0.8051], ["As", "2a", 0, 0, 0.5342], ["O", "2a", 0, 0, 0.1422]], "relaxed_in": "r²SCAN+rVV10", "starting_structure": "a calculated one from the Open Quantum Materials Database"}, "values": {"conductivity_W_per_m_K": null}, "ground_state": {"method": "r²SCAN+rVV10", "program": "dft", "energy_above_hull_meV_per_atom": 0, "magnetic_order": "none"}, "notes_on_the_results": {"notes": ["The conductivity isn't settled, since at 600 K the calculated widths of its phonons are on average 14.2% of their frequencies, and we trust this perturbation theory only up to 8%. Without four-phonon scattering, whose calculated rates are unsure once they are so high, the mean width would be 8.5%. The fitted force constants give no imaginary phonon.", "The solution itself came to 0.48 W/(m K), as a mean over directions. That and the figures below may be far off, and count as no values. In our tests, crystals that were too anharmonic mostly came out at 0.4 to 0.9 times their measured conductivities, but CuI at 4 times. The force constants were fitted to the forces in 148 randomly displaced supercells, with Born charges found by perturbation theory with r²SCAN.", "By direction, the solution came to 0.52 W/(m K) in the plane of a and b, and 0.39 along c.", "The heat capacity is 1.19 MJ/(m³ K). In displacements as large as classical thermal motion's, the cubic forces are 27% of the harmonic ones. The strongest bonds set that figure, which says little of a loosely held atom. Over all the modes, most of which carry little heat, the phonons' widths are on average 14.2% of their frequencies, and would be 8.5% without four-phonon scattering. Four-phonon collisions make 27% of the scattering of those that carry the heat.", "Half of the heat is carried by phonons below 29 cm⁻¹, and nine tenths below 284, in a spectrum that reaches 367 and whose widest gap runs from 172 to 234. Half is carried by free paths of over 4.5 nm, in modes that hold 0.87% of the heat capacity. Half is carried by phonons that are faster than 1.9 km/s, and half by those that live longer than 2.4 ps. These medians follow whichever modes still carry the heat, so more scattering can raise them.", "By frequency, in steps of 50 cm⁻¹ from zero, the shares of the heat are 60, 15, 8, 3, 1, 5 and 8%, with 1% above 350. By branch, counted from the lowest at each wavevector, the first 6 carry 21, 19, 20, 3, 2 and 2%, and the other 15 together 34%.", "These are the 8 modes with the largest shares of the heat on this mesh of 2,250 wavevectors, each with its number of equivalent wavevectors, its frequency, speed and lifetime, and their joint share: branch 1 at q = (1/15, 0, 0), ×4, 8 cm⁻¹, 1.9 km/s, 73 ps, 5.2%; branch 3 at q = (1/15, 0, 1/5), ×8, 19 cm⁻¹, 3.4 km/s, 9.0 ps, 3.2%; branch 3 at q = (0, 0, 1/5), ×2, 13 cm⁻¹, 3.5 km/s, 32 ps, 3.1%; branch 2 at q = (1/15, 0, 1/5), ×8, 11 cm⁻¹, 2.0 km/s, 20 ps, 2.5%; branch 1 at q = (1/15, 0, 1/5), ×8, 11 cm⁻¹, 1.9 km/s, 21 ps, 2.4%; branch 3 at q = (1/15, 0, 0), ×4, 15 cm⁻¹, 3.5 km/s, 10 ps, 2.4%; branch 1 at q = (0, 0, 1/5), ×2, 7 cm⁻¹, 1.8 km/s, 86 ps, 2.1%; branch 2 at q = (0, 0, 1/5), ×2, 7 cm⁻¹, 1.8 km/s, 86 ps, 2.1%. The modes nearest Γ also stand for the longer waves that the mesh misses, so their shares, and those of the lowest frequencies, depend on the mesh. The four-phonon rates are sampled at random, so the lifetime and share of a mode that is scattered mostly that way can be far off.", "It would be 28% higher without four-phonon scattering, the same with one isotope of each element, and the same by relaxation times. Tunnelling between modes gives 36% of it, or 0.17 W/(m K), which is left out of the shares of the heat above. Our own correction for the longest sound waves, which phono3py's mesh samples poorly, gives 8% of the conductivity. In grains of 100 nm, whose walls scatter every phonon, it is 0.43 W/(m K), or 90% as much. That includes 0.17 W/(m K) of tunnelling, which was calculated again with the walls' scattering added to the modes' widths. Of the heat in those grains, tunnelling aside, half is carried below 46 cm⁻¹ and nine tenths below 300, and the lowest three branches carry 51%. With tunnelling, the conductivity within such a grain is 0.47 W/(m K) along a, 0.47 along b and 0.33 along c. Tunnelling isn't calculated again for the mean values without four-phonon scattering and with one isotope of each element, but is held at 0.17 W/(m K).", "By the fitted force constants, the lowest optical mode at Γ is 44 cm⁻¹, moving the atoms mostly perpendicular to c, with 87% of its kinetic energy on Ba (58% on Ba1 and 23% on Ba3); and the lowest mode of the waves that double the cell, at q = (1/2, 1/2, 0), is 23 cm⁻¹, with 97% of its kinetic energy on Ba (50% on Ba1 and 32% on Ba3). Under 40 cm⁻¹ the fit can be off by tens of cm⁻¹, and can hide a weak instability. A mode can be low because its atoms are heavy, so these shares needn't show which atom is held most loosely.", "At 600 K its phonons are strongly damped. Heat then also shifts their frequencies, which is left out, and can change the value by a third or more.", "A separate calculation of its harmonic spectrum, by frozen waves, found no imaginary mode at its own wavevectors."]}, "run_times": {"this_property": ["Drawing of randomly displaced supercells: 1 s on 4 vCPUs (Intel Xeon).", "r²SCAN+rVV10 single point, 120 runs: from 6 s (28 atoms, 2×2×2 k-mesh) to 26 s (35 atoms, 12 k-points) on 16 vCPUs (AMD EPYC), summing to 24 min.", "r²SCAN+rVV10 single point, 32 runs (21 atoms, 12 k-points): 23 to 27 s each on 4 vCPUs (AMD EPYC), summing to 13 min.", "r²SCAN DFPT permittivity and Born charges with their ground state (7 atoms, 100 k-points, 600-point k-mesh for the density and further k-points of its own for the field's response): 65 s on 16 vCPUs (AMD EPYC).", "phono3py and FourPhonon, phonon Boltzmann transport with three-phonon scattering and randomly sampled four-phonon processes, after a fit of force constants to given forces (7 atoms, 2,250 three-phonon q-points): 4.5 min on 16 vCPUs (AMD EPYC).", "Together these used 8.9 vCPU-hours."]}}